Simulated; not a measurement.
{"formula": "Ni2AuAl", "space_group": "Pmmn", "property": "Bader charges", "method": {"name": "r²SCAN, with Bader's analysis of the density", "program": "our DFT code", "known_error": "In our tests on over 100 crystals, our DFT code's and VASP's mean charges of an element differed by 0.01 e in the median, and by about 0.3 e at most, in perchlorates, where our DFT code's match a calculation with all the electrons."}, "notes": ["A Bader charge is not an oxidation state: in a salt it's usually smaller, and in an alloy it also counts how the atoms share the space.", "Our own script averages the atoms' charges, and gives any maximum of the density on a bond between two like atoms of a non-metal or metalloid to those atoms.", "Electrons between the atoms, as in an electride, count as an atom's unless the density has a maximum there.", "The values leave out spin–orbit coupling."], "values": {"mean_charges_e": {"Ni": -0.33, "Au": -1.24, "Al": 1.91}, "mean_basin_volumes_Å3": {"Ni": 12.6, "Au": 20.0, "Al": 6.0}}, "structure": {"origin_choice": 2, "cell": {"a": 4.233, "b": 5.354, "c": 4.519}, "sites": [["Ni", "4e", 0.25, 0.5025, 0.1682], ["Au", "2a", 0.25, 0.25, 0.6731], ["Al", "2b", 0.25, 0.75, 0.697]], "relaxed_in": "r²SCAN", "starting_structure": "a calculated one from the Alexandria database"}, "ground_state": {"method": "r²SCAN", "program": "our DFT code", "energy_above_hull_meV_per_atom": 72, "magnetic_order": "none"}, "run_times": {"this_property": ["Our DFT code, r²SCAN single point with Bader charges (8 atoms, 864 k-points): 45 s on 4 vCPUs (Intel Xeon)."]}}